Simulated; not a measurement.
{"formula": "Ba2DyBiO6", "space_group": "Fm-3m", "property": "point defect", "of": {"defect": "O vacancy"}, "method": {"name": "r²SCAN supercell at one k-point, searched from several starting structures in PBEsol, corrected for its size, and set against HSE06's band edges", "program": "VASP 6.6.1, with our DFT code for the band edges and the permittivity, and pydefect 0.10.1 for the correction", "known_error": "Seven anion vacancies' levels were 0.6 eV from measured ones on average; formation energies were 0.5 eV off for Schottky and Frenkel pairs, nearly all in halides, and a like calculation of neutral oxygen vacancies was 0.8 eV off."}, "notes": ["Charges from +2 to 0 were calculated, in a supercell of 60 atoms whose images lie 10.5 Å apart. There, at one mean-value k-point, away from Γ, VASP relaxed seven defect structures with PBEsol, and then, with r²SCAN, the best at each charge that the defect held. A relaxation stops, often at its first step in the second functional, once it is predicted to gain under 4 meV more in the first or 8 meV in the second, and that gain is counted. One that runs out of steps may have up to 50 meV left. The size correction (after Kumagai and Oba) uses a static permittivity of 35.", "The remaining notes are on the crystal's structure and ground state.", "A real form can lie above another if it is made at high pressure or temperature. DFT can also misrank two forms, as r²SCAN puts rutile above anatase, and hcp Co above bcc.", "Dy is calculated as trivalent, with its 4f electrons held in the core, so their moment and levels are left out. Its PAW file is pslibrary's, regenerated with an added f projector that was set by agreement with VASP.", "The gap in r²SCAN is usually too narrow, but the 4f levels that are left out, above all Pr's and Tb's, can really lie inside a wide gap, and make the real one narrower still.", "The ground state's values with spin–orbit coupling are our DFT code's without it, plus the changes that VASP finds in r²SCAN, since our DFT code can't add it with our PAW files that hold 4f electrons in the core."], "caution": "Some of these results are doubtful; see the notes after them.", "values": {"stable_charges": null, "transition_levels": null, "formation_energy_with_fermi_level_at_valence_band_top_eV": null, "formation_energy_with_fermi_level_in_mid_gap_eV": null}, "structure": {"cell": {"a": 8.605}, "sites": [["Ba", "8c", 0.25, 0.25, 0.25], ["Dy", "4a", 0, 0, 0], ["Bi", "4b", 0.5, 0.5, 0.5], ["O", "24e", 0.2571, 0, 0]], "relaxed_in": "r²SCAN", "starting_structure": "a measured one from the Crystallography Open Database"}, "ground_state": {"method": "r²SCAN", "program": "our DFT code", "energy_above_hull_meV_per_atom": 6, "magnetic_order_without_4f_moments": "none"}, "notes_on_the_results": {"notes": ["The band edges are HSE06's, by our DFT code, 3.8 eV apart. Aligned by the mean electrostatic potential, HSE06's valence-band top lies 0.78 eV below r²SCAN's, and its conduction-band bottom 0.30 eV above r²SCAN's, whose gap is 2.69 eV with the supercell's settings. These values leave out spin–orbit coupling, which widens the ground state's gap by 0.02 eV. The 4f electrons of Dy are held in the core, so any band edge, level or trapping that they would bring is left out. Unless it is said below, a deep level stays put while those edges move, so its depth changes by that edge's shift.", "The defect's levels aren't settled, since the perfect crystal itself gains by the distortion that the defect sets off.", "What follows is what came out all the same, and none of it is settled. Started from the distortion around one of the defect's states, the perfect supercell falls by 0.54 eV in PBEsol, and each state's energy may hold a gain of that kind. As the Fermi level rises through the gap, the defect's charge goes from +2 to +1, then 0. (+2/+1) lies 1.87 eV above the valence-band top and 1.90 eV below the conduction-band bottom. (+1/0) lies 1.98 eV above the valence-band top and 1.79 eV below the conduction-band bottom.", "At a charge of +2, its nearest Bi (at first 2.09 Å away) moves about 0.05 Å outwards, and its nearest Dy (at first 2.21 Å away) moves about 0.1 Å outwards. At a charge of +1, with one unpaired electron and 81% of the atoms' spin on four O and one Bi, its nearest Bi (at first 2.09 Å away) moves about 0.05 Å inwards, and its nearest Dy (at first 2.21 Å away) moves about 0.15 Å outwards. At a charge of 0, its nearest Bi (at first 2.09 Å away) moves about 0.2 Å inwards, and its nearest Dy (at first 2.21 Å away) moves about 0.15 Å outwards.", "Formation energy, not settled: 0.76 eV with the Fermi level in mid-gap (−2.99 eV at the valence-band top and 0.85 eV at the conduction-band bottom), under the conditions of growth that favour the defect most, with a chemical potential, counted from the element at 0 K, of −1.92 eV for O, in equilibrium with solid Ba₃Bi₂O₆ (structure by analogy) and solid BaDy₂O₄ from the Materials Project. Under the conditions that favour it least, it costs 0.82 eV more. Where the energy is below zero, the defect would form until it had moved the Fermi level.", "At a charge of +2 the defect can capture an electron from the conduction-band bottom, which frees 1.90 eV. Its luminescence isn't settled, since its levels aren't, so these numbers are only for information. The atoms then move, by 7.1 amu^½ Å in mass-weighted distance, and give 1.44 eV to phonons, so the emission peaks at 0.46 eV. Of that relaxation, 0.39 eV is the correction for the cell's size, mostly for the ions' polarisation beyond it. The motion and its forces are only those within the cell. By the forces that set off that motion, the phonons' mean energy is 54 meV, and so the Huang–Rhys factor is 27. That makes the band 0.66 eV wide at half its height in the cold, and 0.74 eV at 300 K. The two states' parabolas cross 0.04 eV up, which is the classical barrier to capture without light. Any error in HSE06's gap passes into these energies.", "No run was made at a negative charge, since the search stops where PBEsol shows no level of the defect's own for more electrons, so such a state isn't ruled out.", "The remaining notes are on the crystal's structure and ground state.", "The crystal lies 6 meV per atom above another structure of this formula, one built by analogy with a form of Ba₂TbBiO₆, in space group C2/m."]}, "run_times": {"this_property": ["Our DFT code, r²SCAN single point (10 atoms, 4×4×4 k-mesh): 5 s on 4 vCPUs (AMD EPYC).", "Our DFT code, HSE06 single point (10 atoms, 4×4×4 k-mesh): 14 s on 16 vCPUs (AMD EPYC).", "Our DFT code, r²SCAN single point with band energies (10 atoms, 5×5×5 k-mesh, bands at 4 k-points): 7 s on 4 vCPUs (AMD EPYC).", "Our DFT code, r²SCAN DFPT Γ-point phonons, permittivity and Born charges with their ground state (10 atoms, 5×5×5 k-mesh, 6×6×6 k-mesh for the field's response in a reduced basis, 10×10×10 k-mesh for the sum of the electric susceptibility): 2.3 min on 16 vCPUs (AMD EPYC).", "pydefect, finite-size charge corrections, 8 runs: 2 to 3 s each on 4 vCPUs, summing to 21 s.", "Its runs, timed or not, include those on the perfect crystal, and any on an element, but not those behind its hull of competing phases."]}}